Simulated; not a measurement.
{"step": "cyclo[CH(CH2CH3)CH2CH2CH2CH2]* → cyclo[C(CH2CH3)CH2CH2CH2CH2]* + H*", "face": "δ-Ni₂Si(100)", "about": "Part of a network of reactions for the thermal atomic layer deposition of Ni2Si on itself. The slab was cut from the crystal at rev-vdW-DF2's lattice (a = 5.016, b = 3.715, c = 7.040 Å), and is 6.9 Å thick, with its lowest 44% of atoms held and Ni outermost. In rev-vdW-DF2 it had the lowest surface energy, by only 1 to 3%, of 57 endings of 9 low-index faces that aren't polar, each in its smallest cell, at chemical potentials midway between those of the film's equilibria with its two neighbouring solids. In rev-vdW-DF2's tests of this slab with Cl, CO and an adatom, a finer k-mesh than the energies' moved an energy of adsorption by up to 0.007 eV (0.5%), a wider cell (where the site was the same) by 0.009 eV (0.7%), and more held layers by 0.07 eV (5.0%), where the percentages are of those energies' mean size. The film is taken to be this form of the crystal, though it may grow in another, or be amorphous.", "method": "Plane-wave PAW DFT in our DFT code. rev-vdW-DF2 made the structures and vibrations, from starts that learned potentials proposed, and r²SCAN+rVV10, optB88-vdW and RPBE are single points on those structures. optB88-vdW is close kin to rev-vdW-DF2, so their agreement shows little, and RPBE has no dispersion, so it binds large fragments too weakly. A star marks what is adsorbed. Each fragment is alone in its cell on a clean face, where a film that grows is crowded and rough. Energies are electronic, with no zero-point energy unless they say so. The slab is Ni48Si24, with its lowest 32 atoms held, in a cell of 1.05 nm² by 25 Å, with a dipole correction. Its k-mesh is 2×2 shifted for structures and 3×3 for energies, which are extrapolated from a Gaussian smearing of 0.2 eV. Each energy had a search for lower electronic states. rev-vdW-DF2's also tested for a magnet, and the other methods have spin only where it found one. Wavenumbers are with the slab held still, so by the reduced mass the stretch of a bond to one of its atoms is too low, by up to about half where that atom is much the lighter. Reactants and products are each at their lowest found, and apart, from runs that aren't among those timed here. Free molecules and solids were relaxed in rev-vdW-DF2 too, in cells and meshes of their own, and each method has one cutoff for them and the slab. Atoms count as bonded within 1.22 times the sum of their covalent radii plus 0.1 Å, and hollows of different stacking aren't told apart.", "search": "The learned potential PET-MAD began 18 scans and 40 guesses with the bonds half made, and refined the lowest, which it also tried at 24 other places. Another learned potential climbed from 32 copies of the lowest tops. DFT tried 4 of the lowest paths, and a lower one may exist. Moves between sites and conformers are taken to be faster than the step. One calculator jumped between all these structures, which is the likely cause of any warning on its trajectory's energy.", "known_errors": ["Against 15 barriers of small molecules on Ru, Rh, Ir and NiAl, derived from measurements (three are those of functionals that match molecular beams, one of them RPBE), the mean absolute error was 0.41 eV (46% of the mean size) in rev-vdW-DF2, 0.50 (55%) in r²SCAN+rVV10, 0.35 (39%) in optB88-vdW and 0.16 (18%) in RPBE. On average rev-vdW-DF2 put the 7 from the gas 0.56 eV (77%) too low, the 5 splittings on the surface 0.29 eV (31%) too low and the 3 recombinations 0.28 eV (22%) too high. In rev-vdW-DF2, 29 differences between them of over 0.2 eV (0.87 on average) were 58% off, and 86% had the right sign. So rev-vdW-DF2 missed our pass mark (0.2 eV and 25%, with differences under 50% off and 85% right in sign). RPBE met it. Trends between faces are barely tested. No measured case had a halogen, a precursor or a large ligand, or was on Mo or a silicide.", "A random 162 steps were searched again on PET-MAD alone, about three times as hard and from another seed. In rev-vdW-DF2 its top was over 0.1 eV lower (about 14% of a typical barrier) in 24, and that much higher in 11. Only 10 of the lower ones were converged saddles that lead to the products, and those were at most 0.5 eV lower.", "As a test of the program alone, VASP made r²SCAN+rVV10 single points on the same structures for 1099 steps of smaller fragments without spin. Its barriers differed from our DFT code's by a mean 0.004 eV (0.6% of their mean size), and by at most 0.03."], "outcome": "The top is a saddle that was converged on DFT's forces, with a negative curvature along its mode. DFT relaxations from its two sides gave the structures before and after it. Those could stop at 0.05 eV/Å, so either may be a shelf and no true minimum.", "top_above_the_reactants_eV": {"rev-vdW-DF2": 0.89, "r²SCAN+rVV10": 0.86, "optB88-vdW": 1.02, "RPBE": 1.25, "range": "0.39 eV, 39% of their mean size (0.16 eV without RPBE)"}, "top_above_the_free_molecule_eV": {"rev-vdW-DF2": 0.0, "r²SCAN+rVV10": -0.19, "optB88-vdW": 0.03, "RPBE": 1.43, "range": "1.62 eV, 393% of their mean size (0.22 eV without RPBE)", "signs": "differ, but only by RPBE's"}, "reaction_energy_eV": {"rev-vdW-DF2": 0.36, "r²SCAN+rVV10": 0.25, "optB88-vdW": 0.56, "RPBE": 0.81, "range": "0.56 eV, 113% of their mean size (0.31 eV without RPBE)", "signs": "agree"}, "rates": {"about": "By transition-state theory, at kT/h over the highest in free energy of the top and the two sides, with no tunnelling, diffusion or count of equivalent paths. Where two fragments meet, a constant is per site, and is to be multiplied by both coverages. The adsorbate's atoms vibrate harmonically on a rigid slab, with imaginary modes and those under 50 cm⁻¹ raised to that, which understates the entropy of what is loosely bound.", "°C": [200, 300, 400], "forward": {"rev-vdW-DF2_zero_point_change_to_the_top_eV": -0.14, "rev-vdW-DF2_prefactor_over_the_top_at_300_°C_per_s": "7.7e+11", "log10_rate_constant_per_s": {"rev-vdW-DF2": [3.8, 5.3, 6.3], "r²SCAN+rVV10": [4.2, 5.6, 6.5], "optB88-vdW": [2.4, 4.1, 5.3], "RPBE": [0.0, 2.1, 3.6], "range": [4.2, 3.5, 2.9], "range_without_RPBE": [1.8, 1.5, 1.2]}}, "backward": {"rev-vdW-DF2_zero_point_change_to_the_top_eV": 0.05, "rev-vdW-DF2_prefactor_over_the_top_at_300_°C_per_s": "1.3e+13", "log10_rate_constant_per_s": {"rev-vdW-DF2": [7.0, 8.1, 8.9], "r²SCAN+rVV10": [6.1, 7.4, 8.3], "optB88-vdW": [7.7, 8.7, 9.4], "RPBE": [8.0, 8.9, 9.6], "range": [1.9, 1.5, 1.3], "range_without_RPBE": [1.6, 1.3, 1.1]}}, "from_the_gas": {"about": "Of an ideal gas that is trapped at every collision, and then either leaves or takes this step, on 15 sites a nm².", "collisions_per_site_and_s_at_10_Pa": [8100.0, 7400.0, 6800.0], "log10_chance_per_collision": {"rev-vdW-DF2": [-3.8, -4.0, -4.1], "r²SCAN+rVV10": [-1.8, -2.4, -2.7], "optB88-vdW": [-4.2, -4.3, -4.3], "RPBE": [-19.0, -16.5, -14.7], "range": [17.2, 14.1, 12.0], "range_without_RPBE": [2.4, 1.9, 1.6]}}}, "in_rev-vdW-DF2": {"apart": {"cyclo[CH(CH2CH3)CH2CH2CH2CH2]*": "H to 1 Ni", "cyclo[C(CH2CH3)CH2CH2CH2CH2]*": "C to 1 Ni (×2); H to 1 Ni", "H*": "H to 2 Ni"}, "along_the_path": {"before": {"eV_against_the_top_on_the_structures_mesh": -0.89, "parting_C8–H9_Å": 1.14, "bonded": "H to 1 Ni"}, "top": {"eV_against_the_top_on_the_structures_mesh": 0.0, "parting_C8–H9_Å": 1.68, "bonded": "C to 1 Ni; H to 1 Ni"}, "after": {"eV_against_the_top_on_the_structures_mesh": -0.33, "parting_C8–H9_Å": 2.55, "bonded": "C to 1 Ni; H to 2 Ni"}}, "at_the_top": {"bonds_to_the_slab_Å": {"C8–Ni(s)": [2.13], "H9–Ni(s)": [1.5]}, "own_bonds_Å": {"C1–C5": 1.52, "C5–C8": 1.53, "C8–C10": 1.54, "C10–C13": 1.54, "C13–C16": 1.55, "C8–C19": 1.55, "C16–C19": 1.54}, "bader_charge_e": -0.12, "bader_charges_e": {"C1": 0.01, "C5": 0.06, "C8": -0.12, "C10": 0.03, "C13": 0.03, "C16": 0.03, "C19": 0.03}, "work_function_eV": {"clean": 4.95, "with_it": 4.16}, "d_band_centre_of_the_bonded_atoms_when_clean_eV": -1.33, "largest_move_of_a_slab_atom_Å": 0.24, "wavenumbers_cm-1": "877i 48 54 74 127 144 179 197 219 246 277 338 401 422 451 558 605 705 726 786 828 879 911 928 936 994 1008 1016 1029 1082 1110 1124 1163 1175 1189 1233 1245 1259 1282 1297 1300 1319 1365 1405 1407 1414 1434 1438 1445 1898 2630 2653 2845 2855 2876 2933 2961 2975 2980 2986 3002 3010 3027", "structure_Å": "C1 0.00 0.00 2.59; H2 0.59 0.63 3.26; H3 -1.06 0.12 2.84; H4 0.19 0.45 1.57; C5 0.42 -1.46 2.63; H6 -0.28 -2.07 2.02; H7 0.30 -1.81 3.68; C8 1.87 -1.79 2.25; H9 2.58 -0.86 1.04; C10 2.25 -3.25 2.56; H11 1.79 -3.48 3.55; H12 1.85 -4.00 1.86; C13 3.77 -3.29 2.71; H14 4.09 -3.98 3.50; H15 4.26 -3.68 1.77; C16 4.21 -1.83 2.96; H17 4.77 -1.44 2.09; H18 4.88 -1.73 3.83; C19 2.90 -1.05 3.14; H20 2.55 -1.14 4.19; H21 3.01 0.02 2.92; Ni(s) 1.89 -1.83 0.12"}}, "notes": ["In RPBE the reactant lies above the free molecule at this structure, so that method's rates here mean little.", "No barrier was sought between the gas and its adsorbed state."], "run_times": ["a search for a fragment's poses with the learned potential PET-MAD (93 atoms): 1,006 s on 16 vCPUs (Intel Xeon).", "a search for a step's saddles with the learned potential PET-MAD (93 atoms): 1,158 s on 16 vCPUs (AMD EPYC).", "rev-vdW-DF2 search for a saddle and its ends in our DFT code, with the learned potential PET-MAD choosing the steps, 2 runs (93 atoms): 512 to 1,032 s each on 16 vCPUs (AMD EPYC, Intel Xeon).", "rev-vdW-DF2 relaxation of a slab in our DFT code (72 atoms): 23 s on 16 vCPUs (AMD EPYC).", "rev-vdW-DF2 single point on a slab in our DFT code, with a search for lower electronic states, 3 runs (72 to 93 atoms): 17 to 359 s each on 16 vCPUs (AMD EPYC).", "r²SCAN+rVV10 single point on a slab in our DFT code, with a search for lower electronic states, 2 runs (72 to 93 atoms): 100 to 296 s each on 16 vCPUs (AMD EPYC, Intel Xeon).", "optB88-vdW single point on a slab in our DFT code, with a search for lower electronic states, 2 runs (72 to 93 atoms): 37 to 205 s each on 16 vCPUs (AMD EPYC, Intel Xeon).", "RPBE single point on a slab in our DFT code, with a search for lower electronic states, 2 runs (72 to 93 atoms): 30 to 85 s each on 16 vCPUs (AMD EPYC, Intel Xeon).", "searches for saddles and their ends with a learned potential, and not DFT (93 atoms): 22 s on one shared H100.", "rev-vdW-DF2 force constants of an adsorbate by finite differences in our DFT code, 4 runs (93 atoms): 366 to 598 s each on 16 vCPUs (AMD EPYC)."]}